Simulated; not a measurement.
{"formula": "Gd3Ni7B2", "space_group": "P6_3/mmc", "property": "Bader charges", "method": {"name": "r²SCAN, with Bader's analysis of the density", "program": "our DFT code", "known_error": "In our tests on over 100 crystals, our DFT code's and VASP's mean charges of an element differed by 0.01 e in the median, and by about 0.3 e at most, in perchlorates, where our DFT code's match a calculation with all the electrons."}, "notes": ["Sites are numbered by element in the order of the structure's list, and are given only where an element's atoms differ by 0.05 e or more.", "A Bader charge is not an oxidation state: in a salt it's usually smaller, and in an alloy it also counts how the atoms share the space.", "Our own script averages the atoms' charges, and gives any maximum of the density on a bond between two like atoms of a non-metal or metalloid to those atoms.", "Electrons between the atoms, as in an electride, count as an atom's unless the density has a maximum there.", "The remaining notes are on the crystal's structure and ground state.", "r²SCAN can choose the wrong magnetic order in a metal."], "caution": "The crystal's structure or ground state is in some doubt; see the notes after the results.", "values": {"mean_charges_e": {"Gd": 1.34, "Ni": -0.47, "B": -0.35}, "charges_of_unlike_sites_e": {"Gd1": 1.48, "Gd2": 1.28, "Ni1": -0.67, "Ni2": -0.44}, "mean_basin_volumes_Å3": {"Gd": 16.1, "Ni": 13.5, "B": 8.1}}, "structure": {"cell": {"a": 5.083, "c": 14.214}, "sites": [["Gd", "2c", "1/3", "2/3", 0.25], ["Gd", "4f", "1/3", "2/3", 0.0315], ["Ni", "2a", 0, 0, 0], ["Ni", "12k", 0.1652, 0.3304, 0.6503], ["B", "2b", 0, 0, 0.25], ["B", "2d", "1/3", "2/3", 0.75]], "relaxed_in": "r²SCAN", "starting_structure": "a calculated one from the Materials Project"}, "ground_state": {"method": "r²SCAN", "program": "our DFT code", "energy_above_hull_meV_per_atom": 0, "magnetic_order": "ferrimagnetic", "kind_of_order_is_decided_in_this_method": false}, "notes_on_the_results": {"notes": ["The remaining notes are on the crystal's structure and ground state.", "The magnetic order is undecided, since the lowest states are too close to rank with confidence."]}, "run_times": {"this_property": ["Our DFT code, r²SCAN single point with Bader charges (24 atoms, 400 k-points, spin-polarised): 99 s on 16 vCPUs (AMD EPYC)."]}}